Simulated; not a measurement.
{"formula": "Rb2CuClF3", "space_group": "Aea2", "property": "magnetic ground state among collinear orders", "method": {"name": "r²SCAN+U (U = 3 eV on Cu)", "program": "dft", "known_error": "It can choose the wrong order, or give one to a crystal that really has none, and on three antiferromagnets of divalent Cu in our tests, r²SCAN with a U made the strongest coupling 1.3 to 1.9 times the measured one. Its competing phases and elements may have used any of our builds. Put on one zero, their energies agreed within 0.13 meV per atom in nine of ten, but about one magnetic run in fifty ended in another state."}, "notes": ["The moments are spins alone, and a site's is that within a sphere whose radius is about 0.4 of its atom's shortest bond.", "A label such as F1 counts that element's sites, in the structure's order.", "In our tests on five chlorides and bromides, the gap in r²SCAN with a U was up to 1.5 eV too narrow. We have tested no fluoride, whose gap may be several eV too narrow."], "caution": "Some of these results are doubtful; see the notes after them.", "values": {"magnetic_order": "ferromagnetic", "kind_of_order_is_decided_in_this_method": false, "net_moment_μB_per_formula_unit": 1.0, "magnetisation_T": 0.081, "site_moments_μB": {"Cu": 0.75, "Cl": 0.05, "F1": 0.07, "F2": 0.06}, "list_of_orders": [{"order": "spins opposed in none of the Cu–Cu pairs at 4.43 Å and all at 8.00 Å", "energy_meV_per_magnetic_atom": 0.0}, {"order": "parallel spins", "energy_meV_per_magnetic_atom": 0}, {"order": "spins opposed in 1/4 of the Cu–Cu pairs at 4.43 Å and 1/4 at 8.00 Å", "energy_meV_per_magnetic_atom": 1.1}, {"order": "spins opposed in half of the Cu–Cu pairs at 4.43 Å and none at 8.00 Å", "energy_meV_per_magnetic_atom": 2.2}, {"order": "spins opposed in all of the Cu–Cu pairs at 4.43 Å and all at 8.00 Å", "energy_meV_per_magnetic_atom": 4.6}]}, "structure": {"cell": {"a": 6.267, "b": 6.267, "c": 14.718}, "sites": [["Rb", "4a", 0, 0, 0], ["Rb", "4a", 0, 0, 0.2522], ["Cu", "4a", 0, 0, 0.622], ["Cl", "4a", 0, 0, 0.7816], ["F", "4a", 0, 0, 0.493], ["F", "8b", 0.215, 0.215, 0.6234]], "relaxed_in": "r²SCAN+U (U = 3 eV on Cu)", "starting_structure": "a calculated one, made by putting other elements into a structure from the Materials Project or the Crystallography Open Database and relaxing it with the learned potential PET-OMat"}, "ground_state": {"method": "r²SCAN+U", "program": "dft", "energy_above_hull_meV_per_atom": 38}, "notes_on_the_results": {"notes": ["By their coarse meshes of k-points, the list's energies can be several meV off.", "The magnetic order is undecided, since the lowest states are too close to rank with confidence. One of them has opposed spins and no net moment, and the values are for another.", "This is the lowest state found from ten collinear starts. The list's distances and energies, per Cu, are from rougher runs with fewer k-points, on the structure relaxed from parallel spins. With the full k-points, and relaxed only where that promised a gain, the best other state lies within 0.1 meV per Cu of it. In the rougher runs, an opposed order at +2.3 meV per Cu has a gap in r²SCAN+U that is 0.07 eV narrower than parallel spins'. The list leaves out further states, from +2.2 up.", "The electrons with a U may settle in several states, and this is the lowest that a search found in this cell."]}}